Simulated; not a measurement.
{"formula": "AuSn4Sb2", "space_group": "C2/m", "property": "electric field gradients and quadrupole couplings", "method": {"name": "r²SCAN+rVV10", "program": "dft", "known_error": "These runs use's own PAW data, which differ from the ground state's."}, "notes": ["The gradients are for atoms at rest. Vzz is the tensor's principal value of largest size. A coupling is the size of eQVzz/h, for the isotope's tabulated quadrupole moment Q (Stone, IAEA, INDC(NDS)-0833, 2021). A site's number counts its element's sites in the structure's order.", "Spin–orbit coupling is left out, which can move the gradients at and beside Au, Sn and Sb. In our tests it moved some heavy elements' by next to nothing, and Bi's in Bi₂Se₃ by over half."], "caution": "Some of these results are doubtful; see the notes after them.", "values": {"sites": {"Au": {"Vzz_1e21_V_per_m2": -10.9, "asymmetry": 0.47, "Vzz_axis": "towards a neighbouring Sn", "isotope": "197Au", "quadrupole_coupling_size_MHz": 144, "highest_NQR_line_MHz": 74.8}, "Sn1": {"Vzz_1e21_V_per_m2": -11.1, "asymmetry": 0.1}, "Sn2": {"Vzz_1e21_V_per_m2": 13.1, "asymmetry": 0.23}, "Sb": {"Vzz_1e21_V_per_m2": 7.62, "asymmetry": 0.13, "isotope": "121Sb", "quadrupole_coupling_size_MHz": 100, "highest_NQR_line_MHz": 29.9}}}, "structure": {"cell": {"a": 12.803, "b": 4.219, "c": 7.89, "beta": 109.79}, "sites": [["Au", "2a", 0, 0, 0], ["Sn", "4i", 0.1255, 0, 0.3468], ["Sn", "4i", 0.3513, 0, 0.0248], ["Sb", "4i", 0.3622, 0, 0.4026]], "relaxed_in": "r²SCAN+rVV10", "starting_structure": "a calculated one from the Alexandria database"}, "ground_state": {"method": "r²SCAN+rVV10", "program": "dft", "energy_above_hull_meV_per_atom": 98, "magnetic_order": "none"}, "notes_on_the_results": {"notes": ["By Löwdin's projections in the DFT code, Au's d orbitals hold 9.58 electrons, and dxy + dx²−y² − (dxz + dyz)/2 − dz² is +0.06, with z along the axis of Vzz. These counts move charge from anions to cations, so they compare only between sites with like neighbours, and to about 0.03 electron. A positive imbalance makes Vzz more positive, but uneven p orbitals, which aren't counted, often outweigh it.", "The gradient at Au is less sure than the known error says. Those of linear gold(I) were 11 to 38% too small, and those of square-planar gold(III) up to 1.9 mm/s off, most of all where the measured one is near zero.", "At Sn1, Sn2 and Sb, a coarser mesh of k-points may change the gradient by up to a quarter, or by 0.04 × 10²¹ V/m² where it is small."]}, "run_times": {"this_property": ["r²SCAN+rVV10 single point with electric field gradients (7 atoms, 2,112 k-points): 70 s on 16 vCPUs (Intel Xeon).", "r²SCAN+rVV10 single point with electric field gradients on a coarser k-mesh as a check (7 atoms, 972 k-points): 49 s on 4 vCPUs (Intel Xeon).", "r²SCAN+rVV10 single point (7 atoms, 525 k-points): 16 s on 16 vCPUs (AMD EPYC).", "Together these used 26 vCPU-minutes."]}}